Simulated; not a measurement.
{"formula": "Ti4AsSe5", "space_group": "C2/m", "property": "Bader charges", "method": {"name": "r²SCAN, with Bader's analysis of the density", "program": "our DFT code", "known_error": "In our tests on over 100 crystals, our DFT code's and VASP's mean charges of an element differed by 0.01 e in the median, and by about 0.3 e at most, in perchlorates, where our DFT code's match a calculation with all the electrons."}, "notes": ["Sites are numbered by element in the order of the structure's list, and are given only where an element's atoms differ by 0.05 e or more.", "A Bader charge is not an oxidation state: in a salt it's usually smaller, and in an alloy it also counts how the atoms share the space.", "Our own script averages the atoms' charges, and gives any maximum of the density on a bond between two like atoms of a non-metal or metalloid to those atoms.", "Electrons between the atoms, as in an electride, count as an atom's unless the density has a maximum there."], "caution": "The crystal's structure or ground state is in some doubt; see the notes after the results.", "values": {"mean_charges_e": {"Ti": 1.6, "As": -1.51, "Se": -0.98}, "charges_of_unlike_sites_e": {"Se1": -1.03, "Se2": -1.04, "Se3": -0.89}, "mean_basin_volumes_Å3": {"Ti": 10.1, "As": 23.9, "Se": 28.1}}, "structure": {"cell": {"a": 15.751, "b": 3.606, "c": 7.351, "beta": 101.44}, "sites": [["Ti", "4i", 0.1668, 0, 0.0766], ["Ti", "4i", 0.4977, 0, 0.7568], ["As", "2a", 0, 0, 0], ["Se", "2c", 0, 0, 0.5], ["Se", "4i", 0.3314, 0, 0.1782], ["Se", "4i", 0.3353, 0, 0.6773]], "relaxed_in": "r²SCAN", "starting_structure": "a calculated one from the Alexandria database"}, "ground_state": {"method": "r²SCAN", "program": "our DFT code", "energy_above_hull_meV_per_atom": 72, "magnetic_order": "antiferromagnetic", "kind_of_order_is_decided_in_this_method": false}, "notes_on_the_results": {"notes": ["The remaining notes are on the crystal's structure and ground state.", "The magnetic order is undecided, since the lowest states are too close to rank with confidence. Only some starts reach its moments, and DFT often gives such a metal moments that the real one lacks, so this one's may not be real."]}, "run_times": {"this_property": ["Our DFT code, r²SCAN single point with Bader charges (20 atoms, 280 k-points, spin-polarised): 3.9 min on 16 vCPUs (Intel Xeon)."]}}